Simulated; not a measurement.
{"material": "amorphous SiO₂/largely crystalline HfO₂ with an oxide layer of 50% Nb and 50% Zr, at 10.9×10¹⁴ cations/cm²", "family": "thinner and thicker dipole layers between amorphous silica and largely crystalline hafnia", "design": {"dopant": "Zr", "codopant": "Nb", "share": 50, "cations": 12}, "added_cations_1e14_per_cm2": {"Nb": 5.44, "Zr": 5.44}, "method": "Learned potentials made this structure. NEP89 quenched the two films, and PET-MAD relaxed them, and then, with every mass set to 25 u, melted the middle of the stack at 5000 K, held it at 3200 K for 4.5 ps, cooled it to 1400 K in 9 ps and then to 100 K, and relaxed it. r²SCAN at 500 eV (PAW, Γ point, dipole correction) then relaxed it for up to 12 steps, towards 0.12 eV/Å. Atoms tagged 0 stayed where the potentials put them, and those tagged 2 moved as one body. The undoped stacks' and crystalline oxides' values were calculated beforehand in the DFT code, with the same PAW files. A threshold shift is the vacuum step of a blank, which is the same stack with a layer of HfO₂, less this stack's. The blank's layer has as many cations as this one. What HSE06 adds to the blank is taken from a blank with eight. No cell was tested for whether bonds still join the silica to the hafnia.", "check_against_measurements": "At this dose the method failed its check. With La, Al and Y, mean shifts from the blank were 0.37 V off, where predicting no shift gives 0.29, though the three came out in the measured order. From the stack with no layer, which wasn't the check's zero, they were 0.20 V off. The measured values were interpolated or scaled from other doses, and the other elements and quantities are unchecked at this one. No measured shift was compared for Nb. No measured shift was compared for Zr.", "limits": "There is no silicon channel, gate metal or fixed charge, and the layer was put at the interface by hand. The potentials have no explicit long-range electrostatics. PET-MAD's energies favour large dipoles more than r²SCAN's do, so it probably exaggerates differences between layers. The slab's free faces can set its gap. The melt's height is fixed by an assumed volume for each oxide, which the added thickness mostly repeats.", "note": "This is one small glass. Its step scatters from glass to glass by 0.6 to 1.2 V, depending on the layer, so only the mean of many is a prediction. A state's shares are as the DFT code divides it among the atoms, and another division would give other shares.", "zero_of_the_shifts": "The blank only adds HfO₂ to HfO₂, which should shift nothing, yet its vacuum step lies 0.41 ± 0.05 V from that of the stack with no layer, for an unknown cause. So the zero of these shifts is unsure by about that much, and those from the blank were mostly more negative than the measured ones. This layer's mean shift is negative from the blank and positive from the stack with no layer, so the calculation doesn't show which way it moves a threshold.", "threshold_shift_of_all_cells_V": {"mean": -0.252, "standard_error": 0.07, "cells": 127, "mean_from_the_stack_with_no_layer": 0.148}, "r2SCAN": {"vacuum_step_hafnia_less_silica_eV": -0.668, "slab_gap_eV": 3.229, "highest_filled_state_shares": {"Si": 0.0, "O": 0.96, "Hf": 0.03, "Zr": 0.01, "Nb": 0.01}, "lowest_empty_state_shares": {"Si": 0.03, "O": 0.31, "Hf": 0.0, "Zr": 0.01, "Nb": 0.65}, "threshold_shift_V": -0.855, "largest_force_left_eV_per_angstrom": 0.138, "dopants": {"Nb": {"effective_coordination_number": 4.35, "oxygen_bond_angstrom": 1.891, "share_of_its_oxygens_on_Si": 0.22, "share_of_its_oxygens_on_Hf": 0.41}, "Zr": {"effective_coordination_number": 5.57, "oxygen_bond_angstrom": 2.099, "share_of_its_oxygens_on_Si": 0.07, "share_of_its_oxygens_on_Hf": 0.59}}, "Si_O_Si_bridges": 42, "oxygens_on_one_Si": 11, "O_O_bonds": 0}, "structure_from_the_learned_potentials": {"cell_angstrom": [10.5, 10.5, 31.0], "elements": "Si O O O O O O O O O Si Si O Si O O O O O Si O O Si Si Si O O Si O O O O O Si Si Si Si O O O Si O Si O O Si O Si O O O O O O O Si Si O O Si O Si Si O O Si O O O O O Si Hf Hf O Hf Hf O O O Hf O Hf O O O O O O O O O O O Hf Hf O O O O O O O O O O O Hf O O O Hf O Hf Hf O Hf O O Hf O Hf Hf O O Hf O O Hf O O Hf Hf O Hf O O O Hf O Hf O O Hf O Zr O Zr O O O Nb O O Zr O O O Nb O Nb O O O O O O O O Zr O O Zr Nb O O Nb O Zr Nb O O O", "tags": "010010000000111110100001100110100011110101010110101010110010011000011110111212122212222222211122112221121221121212111212122211122111212111121221111111111111111111111111111111111111111", "positions_angstrom": [[1.001, 0.464, 6.3], [0.799, 9.39, 10.11], [0.733, 9.462, 5.673], [10.414, 1.648, 5.958], [1.752, 9.715, 12.63], [9.079, 9.995, 8.637], [3.467, 5.588, 7.512], [7.79, 6.24, 5.312], [2.524, 7.428, 5.687], [0.857, 7.606, 7.625], [3.625, 1.691, 6.764], [9.263, 5.832, 5.894], [0.482, 1.644, 12.991], [1.764, 9.65, 14.272], [6.114, 2.549, 12.482], [2.419, 0.563, 14.792], [5.626, 8.553, 14.746], [1.061, 4.887, 7.861], [9.712, 10.068, 12.07], [0.24, 6.236, 8.254], [2.949, 3.075, 7.25], [9.174, 3.035, 7.991], [0.988, 7.881, 6.022], [8.925, 5.363, 13.711], [2.763, 4.504, 11.232], [4.939, 6.402, 5.364], [7.831, 2.153, 5.934], [9.891, 1.169, 11.87], [0.022, 6.24, 9.868], [4.55, 7.909, 7.444], [4.936, 1.905, 10.15], [6.599, 3.22, 7.991], [0.977, 0.293, 7.906], [2.572, 4.368, 8.124], [7.528, 2.583, 13.228], [0.045, 0.024, 9.211], [0.42, 6.226, 11.454], [7.155, 9.073, 10.497], [10.41, 6.859, 5.302], [5.001, 8.034, 12.099], [3.802, 6.824, 6.479], [7.981, 4.083, 13.498], [9.294, 2.764, 6.368], [7.903, 3.91, 10.381], [5.089, 1.95, 6.096], [5.6, 8.532, 10.69], [2.662, 4.067, 9.683], [7.906, 3.385, 8.969], [8.517, 1.874, 12.165], [3.947, 0.714, 7.997], [0.35, 9.422, 14.942], [9.305, 6.053, 7.519], [10.327, 1.289, 10.262], [6.349, 5.993, 7.474], [1.905, 3.599, 12.251], [4.821, 2.601, 11.607], [7.565, 9.588, 8.968], [6.233, 4.165, 5.537], [0.228, 7.687, 12.066], [6.339, 5.727, 5.867], [6.504, 0.295, 8.742], [4.971, 0.551, 9.251], [0.519, 9.197, 11.702], [2.498, 0.951, 5.852], [7.126, 8.416, 7.949], [6.422, 2.822, 6.404], [9.533, 4.225, 5.642], [10.037, 5.334, 12.478], [5.542, 7.214, 9.739], [2.062, 5.952, 11.462], [4.626, 9.737, 10.152], [5.906, 7.376, 8.179], [1.852, 2.759, 21.592], [7.36, 7.6, 15.38], [0.087, 1.598, 21.864], [8.87, 7.013, 25.269], [5.437, 8.11, 21.611], [1.866, 8.268, 23.685], [3.715, 6.876, 21.618], [1.869, 0.293, 23.88], [3.619, 9.68, 24.169], [5.368, 8.268, 23.687], [7.29, 5.476, 20.353], [0.122, 5.864, 25.693], [3.619, 3.057, 25.64], [8.869, 5.541, 23.883], [0.119, 8.303, 25.642], [5.367, 3.017, 23.684], [7.115, 3.056, 25.639], [7.118, 8.306, 25.644], [3.62, 0.616, 25.693], [0.348, 5.62, 18.222], [1.872, 4.219, 20.174], [5.626, 6.865, 19.735], [3.619, 4.428, 24.168], [0.119, 9.678, 24.171], [1.835, 1.419, 20.047], [8.014, 9.43, 15.388], [0.12, 3.055, 25.638], [7.118, 0.616, 25.698], [1.869, 3.018, 23.684], [1.955, 6.722, 19.832], [0.162, 4.166, 22.048], [3.62, 5.866, 25.696], [3.73, 4.138, 21.96], [8.868, 8.268, 23.687], [5.371, 0.292, 23.879], [0.172, 0.128, 20.317], [5.467, 4.172, 19.971], [5.368, 5.542, 23.88], [7.374, 4.985, 18.278], [7.118, 9.678, 24.173], [1.878, 9.405, 20.163], [1.87, 7.013, 25.267], [5.392, 2.755, 21.545], [8.977, 4.279, 20.191], [8.968, 2.781, 21.532], [8.868, 0.292, 23.884], [9.327, 3.36, 17.203], [5.37, 1.763, 25.267], [7.038, 9.41, 22.04], [8.869, 1.764, 25.268], [5.368, 7.013, 25.269], [7.117, 5.867, 25.693], [3.624, 1.634, 21.846], [3.506, 0.25, 20.32], [7.363, 1.756, 14.593], [0.12, 0.616, 25.694], [1.87, 1.765, 25.267], [8.882, 6.779, 19.995], [6.042, 7.008, 16.844], [1.935, 8.022, 21.572], [7.117, 4.429, 24.168], [3.661, 9.417, 22.022], [0.12, 4.429, 24.168], [7.268, 1.67, 21.232], [7.108, 4.135, 22.003], [5.77, 4.215, 16.252], [8.8, 8.187, 21.535], [1.872, 5.543, 23.877], [0.152, 5.499, 20.371], [3.615, 8.307, 25.639], [8.868, 3.017, 23.685], [9.836, 9.263, 16.627], [0.032, 10.312, 18.258], [6.918, 0.285, 19.68], [2.889, 3.176, 14.949], [9.159, 5.345, 17.199], [3.676, 5.413, 18.118], [6.565, 9.574, 17.804], [6.985, 1.653, 17.955], [5.4, 8.056, 18.204], [4.314, 4.16, 11.562], [5.289, 9.408, 19.975], [3.832, 4.664, 16.107], [8.692, 9.709, 20.126], [9.546, 1.798, 19.564], [0.947, 8.152, 17.239], [4.354, 7.658, 13.853], [7.974, 6.691, 13.745], [3.291, 1.315, 16.744], [7.104, 6.896, 21.819], [9.092, 0.759, 16.522], [3.412, 0.256, 18.165], [0.194, 6.929, 21.762], [0.066, 9.397, 22.007], [3.617, 8.081, 17.838], [3.962, 2.919, 17.482], [9.519, 5.29, 15.224], [3.598, 5.349, 20.221], [2.788, 8.413, 14.543], [8.818, 7.441, 16.804], [6.953, 0.568, 16.092], [2.246, 2.198, 13.486], [3.693, 1.702, 12.427], [4.938, 0.834, 15.927], [10.146, 1.78, 17.699], [1.37, 1.917, 17.01], [6.011, 3.433, 18.014], [2.0, 6.785, 17.717], [4.422, 5.947, 14.432], [5.176, 1.495, 19.887], [2.208, 5.943, 16.098]]}, "structure_after_r2SCAN": {"cell_angstrom": [10.5, 10.5, 31.0], "elements": "Si O O O O O O O O O Si Si O Si O O O O O Si O O Si Si Si O O Si O O O O O Si Si Si Si O O O Si O Si O O Si O Si O O O O O O O Si Si O O Si O Si Si O O Si O O O O O Si Hf Hf O Hf Hf O O O Hf O Hf O O O O O O O O O O O Hf Hf O O O O O O O O O O O Hf O O O Hf O Hf Hf O Hf O O Hf O Hf Hf O O Hf O O Hf O O Hf Hf O Hf O O O Hf O Hf O O Hf O Zr O Zr O O O Nb O O Zr O O O Nb O Nb O O O O O O O O Zr O O Zr Nb O O Nb O Zr Nb O O O", "tags": "010010000000111110100001100110100011110101010110101010110010011000011110111212122212222222211122112221121221121212111212122211122111212111121221111111111111111111111111111111111111111", "positions_angstrom": [[1.001, 0.464, 6.3], [0.795, 9.253, 10.045], [0.733, 9.462, 5.673], [10.414, 1.648, 5.958], [1.995, 9.602, 12.433], [9.079, 9.995, 8.637], [3.467, 5.588, 7.512], [7.79, 6.24, 5.312], [2.524, 7.428, 5.687], [0.857, 7.606, 7.625], [3.625, 1.691, 6.764], [9.263, 5.832, 5.894], [0.544, 1.561, 13.025], [2.175, 9.469, 14.057], [6.154, 2.378, 12.457], [2.77, 0.395, 14.606], [6.128, 8.422, 14.877], [1.061, 4.887, 7.861], [9.867, 9.985, 12.091], [0.24, 6.236, 8.254], [2.949, 3.075, 7.25], [9.174, 3.035, 7.991], [0.988, 7.881, 6.022], [8.813, 5.301, 13.445], [2.81, 4.425, 11.225], [4.939, 6.402, 5.364], [7.831, 2.153, 5.934], [10.009, 1.081, 11.856], [0.05, 6.253, 9.859], [4.55, 7.909, 7.444], [4.994, 1.926, 10.076], [6.599, 3.22, 7.991], [0.977, 0.293, 7.906], [2.572, 4.368, 8.124], [7.628, 2.414, 13.084], [0.075, -0.052, 9.204], [0.482, 6.171, 11.428], [7.211, 9.082, 10.491], [10.41, 6.859, 5.302], [5.237, 8.074, 12.142], [3.802, 6.824, 6.479], [8.035, 3.917, 13.394], [9.294, 2.764, 6.368], [7.88, 3.942, 10.368], [5.089, 1.95, 6.096], [5.668, 8.546, 10.686], [2.708, 4.022, 9.668], [7.906, 3.385, 8.969], [8.598, 1.785, 11.955], [3.947, 0.714, 7.997], [0.78, 9.164, 14.728], [9.305, 6.053, 7.519], [10.485, 1.199, 10.266], [6.349, 5.993, 7.474], [1.954, 3.505, 12.226], [4.877, 2.539, 11.562], [7.565, 9.588, 8.968], [6.233, 4.165, 5.537], [0.339, 7.61, 12.101], [6.339, 5.727, 5.867], [6.504, 0.295, 8.742], [4.977, 0.542, 9.24], [0.646, 9.102, 11.663], [2.498, 0.951, 5.852], [7.126, 8.416, 7.949], [6.422, 2.822, 6.404], [9.533, 4.225, 5.642], [10.052, 5.238, 12.368], [5.558, 7.226, 9.741], [2.107, 5.866, 11.437], [4.662, 9.734, 10.162], [5.906, 7.376, 8.179], [2.377, 2.576, 21.34], [7.952, 7.35, 15.224], [0.602, 1.411, 21.605], [9.397, 6.808, 25.014], [5.941, 7.906, 21.369], [2.393, 8.062, 23.429], [4.218, 6.684, 21.401], [2.396, 0.087, 23.624], [4.146, 9.474, 23.913], [5.896, 8.062, 23.431], [7.768, 5.26, 20.155], [0.649, 5.658, 25.437], [4.146, 2.851, 25.384], [9.396, 5.335, 23.627], [0.646, 8.098, 25.386], [5.894, 2.812, 23.428], [7.642, 2.85, 25.383], [7.645, 8.1, 25.389], [4.147, 0.411, 25.438], [0.781, 5.512, 18.008], [2.383, 4.039, 19.92], [6.092, 6.634, 19.524], [4.146, 4.223, 23.913], [0.646, 9.473, 23.915], [2.37, 1.242, 19.812], [8.574, 9.194, 15.17], [0.647, 2.85, 25.382], [7.645, 0.411, 25.442], [2.396, 2.813, 23.428], [2.467, 6.548, 19.604], [0.688, 3.97, 21.794], [4.147, 5.66, 25.44], [4.228, 3.941, 21.722], [9.395, 8.062, 23.431], [5.898, 0.087, 23.623], [0.702, -0.035, 20.048], [5.933, 3.957, 19.766], [5.895, 5.337, 23.624], [7.814, 4.652, 18.125], [7.646, 9.473, 23.917], [2.391, 9.222, 19.905], [2.398, 6.807, 25.011], [5.901, 2.539, 21.305], [9.495, 4.116, 19.957], [9.493, 2.593, 21.275], [9.395, 0.086, 23.628], [9.964, 3.343, 16.809], [5.897, 1.558, 25.011], [7.543, 9.232, 21.75], [9.396, 1.558, 25.013], [5.896, 6.808, 25.013], [7.644, 5.661, 25.437], [4.16, 1.433, 21.592], [4.02, 0.053, 20.06], [7.667, 1.508, 14.394], [0.647, 0.41, 25.438], [2.397, 1.56, 25.011], [9.342, 6.582, 19.722], [6.754, 6.714, 16.747], [2.437, 7.849, 21.322], [7.645, 4.224, 23.913], [4.18, 9.224, 21.76], [0.647, 4.224, 23.912], [7.779, 1.491, 20.968], [7.622, 3.93, 21.761], [6.176, 3.922, 16.097], [9.32, 7.989, 21.272], [2.399, 5.338, 23.621], [0.671, 5.311, 20.133], [4.142, 8.101, 25.383], [9.395, 2.812, 23.429], [10.355, 9.113, 16.456], [0.534, 10.205, 18.021], [7.438, 0.05, 19.468], [3.209, 3.014, 14.788], [9.477, 5.26, 17.122], [4.131, 5.212, 17.898], [7.104, 9.352, 17.599], [7.524, 1.419, 17.716], [5.94, 7.819, 17.971], [4.368, 4.097, 11.566], [5.796, 9.185, 19.712], [4.248, 4.434, 15.955], [9.226, 9.524, 19.875], [10.053, 1.676, 19.303], [1.527, 8.043, 17.025], [4.893, 7.53, 13.911], [7.849, 6.603, 13.337], [3.717, 1.075, 16.522], [7.615, 6.705, 21.593], [9.542, 0.609, 16.258], [3.851, -0.007, 17.922], [0.68, 6.751, 21.501], [0.591, 9.208, 21.74], [4.196, 7.813, 17.488], [4.343, 2.678, 17.312], [9.242, 5.528, 15.039], [4.106, 5.171, 20.006], [3.26, 8.302, 14.36], [9.392, 7.348, 16.761], [7.409, 0.258, 15.875], [2.356, 2.083, 13.427], [3.725, 1.599, 12.271], [5.377, 0.63, 15.756], [10.554, 1.68, 17.415], [1.792, 1.721, 16.787], [6.406, 3.1, 17.835], [2.455, 6.596, 17.493], [4.884, 5.791, 14.412], [5.691, 1.307, 19.597], [2.593, 5.712, 15.892]]}, "run_times": ["melt and quench of 2 cells with the learned potential PET-MAD, 64 runs (183 atoms): 2,606 to 5,944 s each on 4 vCPUs (AMD EPYC, Intel Xeon).", "r²SCAN relaxation, 127 runs (183 atoms): 111 to 763 s each on 16 vCPUs (AMD EPYC, Intel Xeon).", "HSE06 single point, 4 runs (183 atoms): 611 to 882 s each on 16 vCPUs (AMD EPYC, Intel Xeon)."]}